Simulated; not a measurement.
{"formula": "ZrAu6In", "space_group": "Pmm2", "property": "plasma frequency and Fermi velocity", "method": {"name": "r²SCAN", "program": "The DFT code and BoltzTraP2 26.3.1", "known_error": "In our tests on 28 metals, its plasma frequencies missed the measured ones by 13% in the median and were mostly too high, most of all in the magnets Fe and FeSn, at 1.7 and 2.6 times the measured."}, "notes": ["BoltzTraP2 interpolated the bands from 588 irreducible k-points. The sums over the Fermi surface are at 300 K, without spin–orbit coupling. The plasma frequency is Drude's, unscreened. All electrons are taken to have one mean free path λ, which isn't calculated. Correlations that make electrons heavier are left out."], "structure": {"cell": {"a": 4.911, "b": 5.908, "c": 5.051}, "sites": [["Zr", "1a", 0, 0, 0], ["Au", "1b", 0, 0.5, 0.0024], ["Au", "1c", 0.5, 0, 0.6946], ["Au", "2g", 0, 0.2501, 0.4999], ["Au", "2h", 0.5, 0.245, 0.1837], ["In", "1d", 0.5, 0.5, 0.6837]], "relaxed_in": "r²SCAN", "starting_structure": "a calculated one from the Open Quantum Materials Database"}, "values": {"plasma_frequency_eV": 4.15, "rms_fermi_velocity_1e5_m_per_s": 5.53, "resistivity_times_mean_free_path_1e-16_ohm_m2": 17.4, "lowest_plasma_frequency_eV": 3.7, "highest_plasma_frequency_eV": 4.76, "resistivity_times_mean_free_path_along_best_axis_1e-16_ohm_m2": 13.4, "resistivity_times_mean_free_path_along_worst_axis_1e-16_ohm_m2": 20.9}, "ground_state": {"method": "r²SCAN", "program": "dft", "energy_above_hull_meV_per_atom": 54, "magnetic_order": "none"}, "notes_on_the_results": {"notes": ["The plasma frequency is 4.76 eV along b, 3.91 along a and 3.70 along c, with a root mean square of 4.15. On their own k-mesh, these sums have 0.40 states per eV and atom at the Fermi level.", "The resistivity times λ is 13.4 × 10⁻¹⁶ Ω m² along b, 20.1 along a and 20.9 along c, with a harmonic mean of 17.4."]}, "run_times": {"this_property": ["r²SCAN single point with band energies (8 atoms, 300 k-points, bands at 96 k-points): 76 s on 4 vCPUs (Intel Xeon).", "r²SCAN single point with band energies, 4 runs (8 atoms, 300 k-points): from 20 s (bands at 244 k-points) to 49 s (bands at 320 k-points) on 16 vCPUs (Intel Xeon), summing to 2.2 min.", "BoltzTraP2, band interpolation and Boltzmann transport, 3 runs (8 atoms, 4 bands): from 7 s (96 irreducible k-points) to 8 s (588 irreducible k-points) on 4 vCPUs (Intel Xeon), summing to 23 s.", "Together these used 42 vCPU-minutes."]}}